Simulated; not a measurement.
{"formula": "Eu(H2PO4)2", "space_group": "P1", "property": "effective masses", "method": {"name": "r²SCAN+rVV10 without spin–orbit coupling or phonons, as the bare bands' conductivity masses, averaged over each edge's carriers at 300 K", "program": "The DFT code and BoltzTraP2 26.3.1", "known_error": "We have no test on magnets or on bands as narrow as its holes', whose masses depend strongly on the functional, and whose real carriers often hop as small polarons."}, "notes": ["A carrier's mass is the harmonic mean over directions.", "The distance to the next band is the least at one k-point, among the states within 0.1 eV of the edge.", "A density-of-states mass is that of one band with both spins which would hold as many carriers.", "Spin–orbit coupling on its heavy atoms can change the masses markedly.", "The moments are held in their order, which a real crystal may have lost at 300 K. Another order, even of nearly the same energy, can halve or double a heavy mass.", "Values are capped at 50 mₑ. A heavier mass is only rough, and the interpolation's noise can make it far too light.", "r²SCAN+rVV10 puts europium's filled 4f states too high, so the holes here may be theirs where a real crystal's aren't.", "Coordinates of k are in the reciprocal axes of the conventional cell.", "The remaining notes are on the crystal's structure and ground state.", "r²SCAN can make the volume of a compound of divalent Eu 5% too small.", "r²SCAN puts europium's filled 4f states too high, so the real gap may be much wider than r²SCAN's.", "r²SCAN+rVV10 can choose the wrong magnetic order, or give one to a crystal that really has none."], "caution": "Some of these results are doubtful; see the notes after them.", "values": {"electron_mass_mₑ": 0.5, "electron_masses_by_direction_mₑ": {"at 16° from [10−1]": 0.49, "at 7° from [1−11]": 0.5, "at 19° from [111]": 0.53}, "electron_density_of_states_mass_mₑ": 0.31, "effective_density_of_conduction_states_at_300_K_per_cm3": 4.4e+18, "conduction_bottom_at": "Γ", "distance_to_the_next_conduction_band_of_its_spin_eV": 1.69, "distance_to_the_conduction_bottom_of_the_other_spin_eV": 0.14, "hole_mass_mₑ": "over 50", "hole_masses_by_direction_mₑ": {"along a": "over 50", "normal to the ac plane": "over 50", "at 19° from c": "over 50"}, "hole_density_of_states_mass_mₑ": 45, "effective_density_of_valence_states_at_300_K_per_cm3": 7.6e+21, "valence_top_at": "zone-boundary point k = (0, 0.5, −0.5)", "distance_to_the_next_valence_band_of_its_spin_eV": 0.0, "distance_to_the_valence_top_of_the_other_spin_eV": "over 3"}, "structure": {"cell": {"a": 5.741, "b": 7.611, "c": 8.21, "alpha": 108.58, "beta": 109.41, "gamma": 94.49}, "sites": [["Eu", "1a", 0, 0, 0], ["Eu", "1a", 0.3605, 0.6058, 0.8332], ["H", "1a", 0.0382, 0.1703, 0.6465], ["H", "1a", 0.2023, 0.8248, 0.435], ["H", "1a", 0.3306, 0.4352, 0.1917], ["H", "1a", 0.4243, 0.2848, 0.4238], ["H", "1a", 0.6059, 0.9788, 0.4863], ["H", "1a", 0.6954, 0.3235, 0.9261], ["H", "1a", 0.7722, 0.6213, 0.3487], ["H", "1a", 0.9392, 0.3194, 0.4101], ["P", "1a", 0.0179, 0.5706, 0.1201], ["P", "1a", 0.3559, 0.0397, 0.7256], ["P", "1a", 0.6751, 0.0482, 0.2674], ["P", "1a", 0.6895, 0.5555, 0.5661], ["O", "1a", 0.0247, 0.6554, 0.3161], ["O", "1a", 0.1357, 0.7071, 0.0574], ["O", "1a", 0.1549, 0.3936, 0.1015], ["O", "1a", 0.2143, 0.2137, 0.7358], ["O", "1a", 0.2279, 0.8994, 0.7787], ["O", "1a", 0.338, 0.9507, 0.5208], ["O", "1a", 0.4385, 0.1279, 0.2402], ["O", "1a", 0.4517, 0.4056, 0.5301], ["O", "1a", 0.6177, 0.5894, 0.3758], ["O", "1a", 0.6298, 0.1308, 0.8481], ["O", "1a", 0.6718, 0.8787, 0.1099], ["O", "1a", 0.6916, 0.7252, 0.7232], ["O", "1a", 0.7398, 0.474, 0.9839], ["O", "1a", 0.7551, 0.0146, 0.4588], ["O", "1a", 0.9107, 0.1993, 0.3026], ["O", "1a", 0.9249, 0.4737, 0.5961]], "relaxed_in": "r²SCAN+rVV10", "starting_structure": "a guess, made by putting other elements into another crystal's structure, and relaxing or resizing it with learned potentials"}, "ground_state": {"method": "r²SCAN+rVV10", "program": "dft", "energy_above_hull_meV_per_atom": 11, "magnetic_order": "ferromagnetic", "kind_of_order_is_decided_in_this_method": false}, "notes_on_the_results": {"notes": ["The valence band comes within 0.02 eV of its top at Γ too.", "Holes, whose edge lies at the zone-boundary point k = (0, 0.5, −0.5): 760 mₑ along a, 4900 normal to the ac plane and 13000 at 19° from c, with a harmonic mean of 1900. Their band comes within 0.02 eV of that edge at Γ, where the gap counts as direct. Their density-of-states mass, that of one band with both spins which would hold as many carriers as all their valleys do, is 45.0 mₑ. At the edge's own wavevector, the next band of its spin lies 0.01 eV lower. Among the states within 0.1 eV of the edge, that vertical distance falls to zero. The other spin's edge lies about 5.48 eV lower.", "The gap of these bands, 0.75 eV, is well under HSE06's, 3.10, so their edges may be other states than the real ones, or have other shapes.", "The remaining notes are on the crystal's structure and ground state.", "Going by its formulas, the lowest mixture of competing phases holds more trivalent Eu than the crystal does. r²SCAN binds that ion too weakly, and so puts the crystal too low against that mixture.", "The magnetic order is undecided, since the lowest states are too close to rank with confidence.", "The gap depends on the order: in r²SCAN+rVV10 and on the same k-points, another state, with opposed spins and no net moment, has a gap that is 0.07 eV wider."]}, "run_times": {"this_property": ["r²SCAN+rVV10 single point with band energies, 6 runs (30 atoms, 128 k-points, spin-polarised): from 68 s (bands at 1 k-point) to 4.6 min (bands at 320 k-points) on 16 vCPUs, summing to 16 min.", "BoltzTraP2, band interpolation and Boltzmann transport (30 atoms, 16 bands, 435 irreducible k-points): 8 s on 4 vCPUs (Intel Xeon).", "Together these used 4.3 vCPU-hours."]}}